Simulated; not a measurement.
{"material": "amorphous As₁₈Ge₁₅Se₆₇", "nominal_atomic_percent": {"As": 18.0, "Ge": 15.0, "Se": 67.0}, "how_its_cells_were_made": "A learned potential (a NEP) cooled 6 melts of about 100 atoms (starting temperature 1200 K) at 0.7 K/ps, under 0.3 GPa, and another, PET-MAD, annealed them. VASP, in r²SCAN+rVV10 without spin, then relaxed each glass's atoms and volume at 0 K. The melts were cooled under a load, which was chosen to bring six trial glasses near their measured densities. So fast a quench leaves more disorder than a real glass has, and the composition may really crystallise or unmix.", "cell": "Number 3 of 6. One cell's values scatter about the glass's.", "atoms_in_the_cell": {"As": 18, "Ge": 15, "Se": 67}, "structure": {"method": "A learned potential's quench, last relaxed in r²SCAN+rVV10 by our DFT code.", "cubic_cell_side_angstrom": 14.393, "positions_angstrom": {"As": [[4.04, 7.85, 1.92], [10.67, 0.87, 9.25], [9.53, 12.81, 3.19], [10.41, 5.19, 1.32], [12.11, 11.7, 0.95], [5.11, 3.68, 6.73], [0.33, 3.91, 2.29], [8.62, 10.7, 10.26], [2.67, 8.08, 11.69], [10.36, 8.36, 8.57], [11.86, 3.66, 9.9], [6.9, 8.06, 8.99], [6.18, 13.3, 5.84], [11.56, 3.32, 6.34], [1.86, 0.57, 12.32], [6.17, 6.53, 5.2], [4.2, 5.43, 12.47], [0.88, 2.75, 5.49]], "Ge": [[5.89, 10.29, 14.36], [14.06, 13.94, 9.98], [2.67, 8.05, 5.39], [7.67, 12.45, 13.16], [0.71, 7.41, 2.27], [6.52, 4.93, 9.51], [1.16, 10.75, 10.25], [12.48, 11.28, 4.56], [3.45, 0.9, 6.82], [13.9, 9.08, 7.4], [8.97, 3.73, 4.01], [5.23, 0.58, 13.36], [12.27, 6.2, 12.78], [3.03, 2.11, 1.04], [5.76, 10.21, 5.11]], "Se": [[8.13, 6.46, 10.36], [5.69, 3.85, 11.42], [7.59, 12.86, 9.71], [11.04, 13.13, 5.07], [10.75, 13.68, 1.29], [10.01, 3.51, 11.43], [7.56, 0.4, 12.88], [1.59, 9.2, 3.6], [2.65, 3.5, 2.87], [3.73, 9.99, 0.75], [8.69, 1.7, 5.26], [5.08, 12.15, 3.95], [10.49, 10.14, 1.94], [11.35, 9.26, 3.98], [1.24, 0.44, 6.13], [12.51, 14.1, 8.21], [0.64, 1.64, 10.48], [3.03, 14.32, 1.95], [2.31, 6.61, 0.71], [9.49, 3.01, 1.78], [11.92, 7.94, 6.75], [13.77, 11.87, 2.65], [5.27, 2.49, 0.37], [4.05, 0.76, 11.31], [1.11, 7.35, 7.04], [10.19, 7.33, 13.12], [2.36, 5.79, 10.92], [5.81, 6.68, 0.7], [8.96, 13.84, 8.15], [6.93, 4.92, 3.5], [3.8, 6.07, 4.69], [10.55, 4.57, 8.13], [7.23, 11.97, 1.03], [5.0, 7.68, 11.98], [3.34, 2.85, 8.19], [12.98, 5.71, 10.59], [7.33, 11.24, 6.53], [3.17, 9.6, 9.88], [0.03, 5.75, 3.82], [10.65, 14.32, 11.46], [10.46, 10.79, 8.77], [5.8, 11.31, 12.18], [0.81, 11.47, 12.47], [1.4, 12.69, 8.96], [4.48, 13.31, 7.6], [4.08, 9.49, 6.62], [9.61, 11.3, 12.43], [13.23, 12.73, 11.91], [4.9, 1.84, 5.16], [8.46, 8.04, 7.09], [6.64, 8.47, 3.77], [12.32, 4.41, 14.36], [7.31, 8.46, 0.4], [13.22, 8.31, 1.09], [1.54, 2.59, 13.66], [8.9, 5.54, 13.92], [13.71, 9.33, 9.76], [13.81, 7.96, 13.25], [7.15, 3.2, 8.0], [14.1, 11.2, 6.32], [13.7, 2.26, 3.74], [11.2, 1.96, 12.7], [3.79, 13.31, 14.37], [10.71, 5.09, 4.84], [8.03, 0.37, 3.45], [13.77, 3.89, 7.05], [5.11, 6.49, 8.41]]}}, "density": {"method": "The volume that VASP's r²SCAN+rVV10 gave after the learned potential's quench.", "known_error": "It was about 4% under the measured density in 32 chalcogenide glasses and films.", "g_per_cm3": 4.3}, "thermal_conductivity": {"method": "Calculated by the harmonic theory of Allen and Feldman, in r²SCAN+rVV10 without spin, by our plane-wave PAW DFT code. That relaxed the cell's atoms again at its volume, to 0.003 eV/Å, and found its force constants by perturbation theory, at 300 eV and Γ. They were interpolated to 4×4×4 wavevectors, with the long-ranged forces of the Born charges. A mode's diffusivity sums its couplings to the others by the heat flux, and we gave that sum's delta function a Gaussian's standard deviation of 0.39 meV, which is four spacings of the lower half of the modes. The modes have Bose–Einstein statistics, and the structure is frozen at every temperature. Anharmonicity, the long free paths of sound waves, any electrons' heat and a film's interfaces are left out.", "known_error": "It usually reads low, and it failed its check on changes. For about 35 chalcogenide glasses and films at room temperature, it gave a median of about 0.75 of the measured value, and 0.6 to 1.15 for eight in ten. Most bulk selenides read about 0.7, as did Ge₂Sb₂Te₅, the best-measured film, while one laboratory's films and two Te-rich glasses mostly read high. It followed the changes among bulk Ge–Ga–Se glasses, but among like tellurides it did worse than assuming none. Other temperatures are unchecked, and many such glasses soften or crystallise below 600 K.", "at_300_k_w_per_m_k": 0.141, "along_x_y_and_z_at_300_k_w_per_m_k": [0.146, 0.142, 0.135], "by_temperature_w_per_m_k": {"100 K": 0.126, "150 K": 0.134, "200 K": 0.138, "250 K": 0.14, "300 K": 0.141, "400 K": 0.142, "500 K": 0.143, "600 K": 0.143}}, "dielectric_response": {"method": "Perturbation theory in r²SCAN+rVV10 by our DFT code, on one shifted k-point, with the ions' part from the harmonic modes at Γ. One soft mode can dominate that part in a cell.", "known_error": "These weren't checked against measurements, and defect levels in a quenched cell's gap can inflate them. In 99 chalcogenide cells the electronic constant was a median 6% above that of a method in VASP, and the static one 9%.", "electronic_dielectric_constant": 6.99, "static_dielectric_constant": 9.37, "mean_born_charges_e": {"As": 1.8, "Ge": 2.44, "Se": -1.03}}, "run_times": ["r²SCAN+rVV10 relaxation, perturbation theory with a field and Allen–Feldman sums in our DFT code (100 atoms): 1,192 s on 16 vCPUs (AMD EPYC)."]}